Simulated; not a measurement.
{"formula": "La2Co3RuSi4", "space_group": "P-4m2", "property": "Mössbauer parameters", "of": {"nucleus": "99Ru"}, "method": {"name": "r²SCAN", "program": "dft", "known_error": "In our tests its isomer shifts missed 11 measured ones by 0.06 mm/s on average, of a range of 1.9."}, "notes": ["The parameters are for atoms at rest. Velocities are for the γ ray of 89.4 keV. The coupling is eQVzz, for the excited level's tabulated quadrupole moment Q of +231 mb (Stone, IAEA, INDC(NDS)-0833, 2021).", "The hyperfine field rests on the calculated magnetic order, leaves out its orbital and dipolar parts, which can be as large, and isn't given as a value. In our tests on two oxides, with parallel spins, it was 0.9 and 2.9 times the measured one.", "The isomer shift is against Ru metal, from the density at the nucleus by a straight line that is fitted to the measured shifts of 11 sites. Four of those are complex ions, which we calculated in salts of our own choice. We haven't compared this nucleus's calculated couplings with measured ones.", "The gradients are those of the magnetic state, whose order, uneven filling of the orbitals or slight distortion can give a site a gradient or an asymmetry that the structure's symmetry forbids.", "The remaining notes are on the crystal's structure and ground state.", "r²SCAN puts the magnetic metals Cr, Fe and Co too low in energy beside many of their compounds, so one that has been made can seem unstable, most of all where that element is among its competing phases.", "r²SCAN can give a metal moments that are too large, or that the real one lacks, and can choose the wrong order."], "caution": "The crystal's structure or ground state is in some doubt; see the notes after the results.", "values": {"sites": {"Ru": {"isomer_shift_mm_per_s": -0.19, "quadrupole_coupling_mm_per_s": 0.16, "Vzz_1e21_V_per_m2": 2.1, "asymmetry": 0, "Vzz_axis": "along c", "contact_hyperfine_field_T": null}}}, "structure": {"cell": {"a": 4.069, "c": 10.038}, "sites": [["La", "2g", 0, 0.5, 0.2436], ["Co", "1a", 0, 0, 0], ["Co", "1b", 0.5, 0.5, 0], ["Co", "1c", 0.5, 0.5, 0.5], ["Ru", "1d", 0, 0, 0.5], ["Si", "2g", 0, 0.5, 0.6123], ["Si", "2g", 0, 0.5, 0.896]], "relaxed_in": "r²SCAN", "starting_structure": "a calculated one, made by putting other elements into a structure from the Materials Project or the Crystallography Open Database and relaxing it with the learned potential PET-OMat"}, "ground_state": {"method": "r²SCAN", "program": "dft", "energy_above_hull_meV_per_atom": 6, "magnetic_order": "ferromagnetic", "kind_of_order_is_decided_in_this_method": false}, "notes_on_the_results": {"notes": ["At Ru the calculation gives a contact hyperfine field of −0.7 T, counted as positive along the crystal's net spin moment.", "By Löwdin's projections, Ru's d orbitals hold 7.55 electrons, and dxy + dx²−y² − (dxz + dyz)/2 − dz² is −0.16, with z along the axis of Vzz. These counts move charge from anions to cations, so they compare only between sites with like neighbours, and to about 0.03 electron. A positive imbalance makes Vzz more positive, but uneven p orbitals, which aren't counted, often outweigh it.", "The remaining notes are on the crystal's structure and ground state.", "The magnetic order is undecided, since the lowest states are too close to rank with confidence."]}, "run_times": {"this_property": ["r²SCAN single point with electric field gradients, 2 runs (10 atoms, spin-polarised): 70 s (1,152 k-points) and 83 s (2,352 k-points) on 16 vCPUs (AMD EPYC).", "r²SCAN single point (10 atoms, 576 k-points, spin-polarised): 51 s on 16 vCPUs (AMD EPYC).", "Together these used 54 vCPU-minutes."]}}